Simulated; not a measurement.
{"formula": "Cs2NaScF6", "space_group": "Fm-3m", "property": "point defect", "of": {"defect": "interstitial F"}, "method": {"name": "r²SCAN supercell at one k-point, searched from several starting structures in PBEsol, relaxed in VASP, given its energies by single points in our DFT code, corrected for its size, and set against HSE06's band edges", "program": "VASP 6.6.1 for the supercells' structures, with our DFT code for their energies, our DFT code for the band edges and the permittivity, and pydefect 0.10.1 for the correction", "known_error": "This sort of defect wasn't checked systematically, but donors' levels deeper than 0.1 eV were 0.4 eV from measured ones on average, and anion vacancies' 0.6 eV; formation energies were 0.5 eV off for Schottky and Frenkel pairs, nearly all in halides, and a like calculation of neutral oxygen vacancies was 0.8 eV off. All those tests but the oxygen vacancies' had VASP's energies for the supercells, and not our DFT code's. The cells weren't relaxed again in our DFT code, which would usually change the energies only slightly. A capture's relaxation and emission peak are more sensitive to that."}, "notes": ["Charges from +1 to −1 were calculated, in a supercell of 60 atoms whose images lie 10.8 Å apart. There, at one mean-value k-point, away from Γ, VASP relaxed nine defect structures with PBEsol, and then, with r²SCAN, the best at each charge that the defect held. A relaxation stops, often at its first step in the second functional, once it is predicted to gain under 4 meV more in the first or 8 meV in the second, and that gain is counted. One that runs out of steps may have up to 50 meV left. The size correction (after Kumagai and Oba) uses a static permittivity of 7.0.", "The remaining notes are on the crystal's structure and ground state.", "The gap of a halide in r²SCAN is typically 25 to 35% too narrow, by our tests."], "caution": "Some of these results are doubtful; see the notes after them.", "structure": {"cell": {"a": 8.823}, "sites": [["Cs", "8c", 0.25, 0.25, 0.25], ["Na", "4a", 0, 0, 0], ["Sc", "4b", 0.5, 0.5, 0.5], ["F", "24e", 0.2697, 0, 0]], "relaxed_in": "r²SCAN", "starting_structure": "a calculated one from the Materials Project"}, "values": {"host_band_gap_eV": 9.44, "stable_charges": [1, 0, -1], "transition_levels": [{"charges": "+1/0", "above_valence_band_eV": 1.35, "below_conduction_band_eV": 8.09}, {"charges": "0/-1", "above_valence_band_eV": 2.97, "below_conduction_band_eV": 6.47}], "formation_energy_with_fermi_level_at_valence_band_top_eV": {"+1": 0.7, "0": 2.04, "-1": 5.01}, "formation_energy_with_fermi_level_in_mid_gap_eV": 0.29, "growth_for_these_energies": {"favours_the_defect": "most", "chemical_potentials_from_elements_at_0_K_eV": {"F": -1.09}, "in_equilibrium_with": ["F₂ gas at 1000 K and 1 bar"]}, "opposite_growth": {"chemical_potentials_from_elements_at_0_K_eV": {"F": -5.98}, "in_equilibrium_with": ["elemental Cs", "elemental Na", "elemental Sc"], "adds_to_formation_energy_eV": 4.89}, "unpaired_electrons": {"+1": 0, "0": 1, "-1": 0}, "capture_of_a_carrier": {"charge_before": 0, "captures": "electron", "zero_phonon_line_eV": 6.48, "relaxation_energy_eV": null, "mean_phonon_energy_meV": null, "huang_rhys_factor": null, "classical_barrier_to_nonradiative_capture_eV": null, "emission_peak_if_radiative_eV": null, "emission_width_at_300_K_eV": null}}, "ground_state": {"method": "r²SCAN", "program": "our DFT code", "energy_above_hull_meV_per_atom": 0, "magnetic_order": "none"}, "notes_on_the_results": {"notes": ["Aligned by the mean electrostatic potential, HSE06's valence-band top lies 1.02 eV below r²SCAN's, and its conduction-band bottom 0.71 eV above r²SCAN's, whose gap is 7.72 eV with the supercell's settings. Unless it is said below, a deep level stays put while those edges move, so its depth changes by that edge's shift.", "The formation energies and levels are from single points in our DFT code with r²SCAN, at the same k-point, on the structures that VASP relaxed: the perfect cell's and the defect's at charges of +1, 0 and −1. The elements' energies are our DFT code's too, as the chemical potentials are. The structures, the spins, the orbitals that decide which states count and the relaxation that follows a capture are VASP's. So are r²SCAN's own gap and band edges above, and the energy by which the perfect crystal traps a carrier, which therefore compares only roughly with the energies here.", "At a charge of −1, it has 1 Sc at 2.05 Å, 2 F at 2.33 to 2.39 Å and 2 Cs at 2.64 Å, and one F atom has moved 0.9 Å away from it. At a charge of 0, with one unpaired electron and 83% of the atoms' spin on two F, it has 2 F at 1.97 to 2.19 Å and 1 Sc at 2.09 Å. At a charge of +1, it has 2 F at 1.71 to 1.74 Å.", "From its element at 0 K, whatever else that would form, it costs 1.09 eV less.", "At a charge of 0 the defect can capture an electron from the conduction-band bottom, which frees 6.48 eV. The energy that the atoms then give to phonons is too sensitive to the small forces that were left on the initial structure, so it isn't given, and nor is what follows from it. Any error in HSE06's gap passes into these energies. The electron is taken from its band's edge, though by this method it first traps itself in this crystal, by 1.62 eV, which would lower the zero-phonon line by as much.", "F₂ is taken as no richer than at 1000 K and 1 bar, and all else is at 0 K. With the Fermi level less than 4.43 eV below the conduction-band bottom its energy is below zero, so it would form until it had pushed the Fermi level back.", "By this method, the last hole at a charge of +1 is bound hardly more deeply, if at all, than one that traps itself in the perfect crystal, which gains 1.57 eV with its self-interaction avoided. So it may belong or pass to the host, and that charge may not be stable. Each charge's spin was chosen at a k-point that splits degenerate levels, and in PBEsol unless another came close there, so a higher one may be the true one. Only its likeliest places were calculated, so a lower one may have been missed. Only the nearest neighbours are listed, so longer bonds may be left out. HSE06 often makes so wide a gap too narrow, by a few tenths of an eV or, in the widest, by over 2 eV, so levels may lie further from one edge or both than is given, and one just inside the true gap may be missed. The edges' error also passes into the formation energies of charged states, and of those with a shallow or localised carrier."]}, "run_times": {"this_property": ["Our DFT code, r²SCAN single point (10 atoms, 4×4×4 k-mesh): 4 s on 4 vCPUs (AMD EPYC).", "Our DFT code, HSE06 single point with band energies (10 atoms, 3×3×3 k-mesh, bands at 3 k-points): 15 s on 16 vCPUs (AMD EPYC).", "Our DFT code, r²SCAN single point with band energies (10 atoms, 5×5×5 k-mesh, bands at 4 k-points): 4 s on 4 vCPUs (AMD EPYC).", "Our DFT code, r²SCAN DFPT Γ-point phonons, permittivity and Born charges with their ground state (10 atoms, 4×4×4 k-mesh, further k-points of its own for the field's response): 33 s on 4 vCPUs (AMD EPYC).", "pydefect, finite-size charge corrections, 11 runs: 2 to 4 s each on 4 vCPUs (Intel Xeon), summing to 25 s.", "Our DFT code, r²SCAN single point, 4 runs (1 k-point): from 29 s (60 atoms) to 1.7 min (61 atoms, spin-polarised) on 4 vCPUs (Intel Xeon), summing to 3.9 min.", "Its runs, timed or not, include those on the perfect crystal, and any on an element, but not those behind its hull of competing phases."]}}